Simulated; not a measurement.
{"material": "VGe₂ on AlGaAs₂(001)", "family": "metallic compounds on III–V and II–VI semiconductors", "design": {"semiconductor": "AlGaAs2", "face": "(001)", "contact": "VGe2"}, "name": "VGe₂ on AlGaAs₂(001)", "semiconductor": "AlGaAs2", "semiconductor_face": "(001)", "contact": "VGe2", "contact_structure": "CrSi₂ type", "contact_space_group": "P6_222", "spin": "none, so any magnetic order is left out", "terminating_element": null, "segregated_element": null, "method": "Periodic cells of alternating semiconductor and contact, each with two interfaces and its own orientation of the contact, which takes the strain. The learned potential PET-MAD chose each cell's endings and arrangement. Our DFT code then relaxed all but the semiconductor's middle in r²SCAN (PAW, 480 eV). A barrier joins r²SCAN's Fermi level to the bulk's HSE06 band edges through the electrostatic potential in that middle, with spin–orbit coupling in the valence edge. It and the interface energy are means of the cell's two interfaces. The interface energy is against the bulk semiconductor and the strained contact, whose strain energy is the learned potential's, at the chemical potentials given, which are in the middle of any range that is left free, and against the pure element for any added atoms. That with no reservoir has each cell at the potentials that favour it least, of those that the two crystals allow with the difference between the two mixed elements held as given. A relaxation has settled once its forces are under 0.12 eV/Å and the next step promises under 0.03 eV, or once they are under 0.35 eV/Å and two steps have gained under 0.03 eV.", "check_against_measurements": {"summary": "This method failed its comparison with measurements on such contacts. Against 47 published barriers of cleanly laid contacts on III–V crystals, nearly all pure metals and two on an antimony-covered face, it was 0.30 eV off (root mean square), and 0.19 eV too low on average. The difference between two contacts on one crystal was 0.22 eV off, which is worse than the 0.17 eV of predicting none, though the difference between two semiconductors under one metal did beat that. These compounds, the ordered alloys and interface energies are unchecked. So these values are this method's, and aren't known to be a real contact's.", "properties": {}}, "notes": ["arsenic's chemical potential is against its layers as r²SCAN relaxed them, which lie much further apart than in grey arsenic", "every interface is clean and at 0 K; the search lets the outer 3 to 4 Å of each crystal mix, which for a reactive metal can take up most or all of the contact, as that may be only 11 Å thick", "the search is short and can miss the lowest arrangement, and the barriers have no image lowering or band bending", "the k-mesh is shifted to leave out the zone's centre, so states at a band's very edge aren't sampled; a negative barrier means that the Fermi level lies in the band, and its size is rough", "VASP supplied the band edges' small steps from the k-mesh to the true extrema, and the spin–orbit shift", "the two mixed elements' chemical potentials differ as the energies of formation of AlAs and GaAs do, or as nearly as the contact allows", "AlGaAs₂ is an ordered crystal, which stands for the alloy with equal parts", "a parent compound's calculated gap is 0.2 to 0.4 eV too narrow, so this crystal's is probably narrower than the real alloy's"], "caution": "Some of these results are doubtful; see the notes after them.", "electron_barrier_eV": 0.95, "hole_barrier_eV": 0.79, "hse06_band_gap_eV": 1.74, "interface_energy_J_per_m2": 1.13, "interface_energy_with_no_reservoir_J_per_m2": 1.3, "values_are": "means over the cells", "cells_without_a_result": 0, "barrier_standard_error_eV": 0.1, "barrier_standard_error_is": "from the difference between a cell's two interfaces", "chemical_potentials_against_the_elements_eV": {"Al": -0.79, "Ga": -0.45, "As": -0.45, "V": -0.19, "Ge": -0.1}, "cells": [{"contact_face": "(0001)", "contact_strains_percent": [0.8, -3.0], "area_angstrom2": 96.7, "formula": "Al24As54Ga30Ge79V41", "electron_barrier_eV": 0.87, "hole_barrier_eV": 0.87, "interface_energy_J_per_m2": 1.26, "rough_electron_barriers_at_the_semiconductors_upper_and_lower_faces_from_the_field_in_its_middle_eV": [0.6, 1.14], "k_mesh": [4, 2, 1], "largest_force_eV_per_angstrom": 0.086, "relaxation_settled": true, "thickest_mixed_layer_angstrom": 0.0, "contact_atoms": 120, "contact_atoms_over_3.6_angstrom_from_the_semiconductors": 90, "structure_from_the_learned_potential": {"lattice_angstrom": [[-8.029, 0.0, 0.0], [-4.015, -12.044, 0.0], [-2.017, 3.644, 43.863]], "species": ["V", "V", "V", "V", "V", "Ge", "Ge", "Ge", "Ge", "Ge", "Ge", "Ge", "Ge", "Ge", "Ge", "V", "V", "V", "V", "V", "Ge", "Ge", "Ge", "Ge", "Ge", "Ge", "Ge", "Ge", "Ge", "Ge", "Ga", "Ga", "Ga", "Ga", "Ga", "Ga", "As", "As", "As", "As", "As", "As", "Al", "Al", "Al", "Al", "Al", "Al", "As", "As", "As", "As", "As", "As", "Ga", "Ga", "Ga", "Ga", "Ga", "Ga", "As", "As", "As", "As", "As", "As", "Al", "Al", "Al", "Al", "Al", "Al", "As", "As", "As", "As", "As", "As", "Ga", "Ga", "Ga", "Ga", "Ga", "Ga", "As", "As", "As", "As", "As", "As", "Al", "Al", "Al", "Al", "Al", "Al", "As", "As", "As", "As", "As", "As", "Ga", "Ga", "Ga", "Ga", "Ga", "Ga", "As", "As", "As", "As", "As", "As", "Al", "Al", "Al", "Al", "Al", "Al", "As", "As", "As", "As", "As", "As", "Ga", "Ga", "Ga", "Ga", "Ga", "Ga", "As", "As", "As", "As", "As", "As", "V", "Ge", "Ge", "Ge", "V", "Ge", "Ge", "Ge", "V", "Ge", "Ge", "Ge", "V", "V", "V", "Ge", "Ge", "Ge", "Ge", "Ge", "Ge", "Ge", "Ge", "V", "V", "V", "Ge", "Ge", "V", "V", "Ge", "Ge", "Ge", "Ge", "Ge", "Ge", "Ge", "Ge", "Ge", "Ge", "V", "V", "V", "V", "V", "V", "V", "V", "V", "V", "Ge", "Ge", "Ge", "Ge", "Ge", "Ge", "Ge", "Ge", "Ge", "Ge", "Ge", "Ge", "Ge", "Ge", "Ge", "Ge", "Ge", "Ge", "Ge", "Ge", "V", "V", "V", "V", "V", "Ge", "Ge", "Ge", "Ge", "Ge", "Ge", "Ge", "Ge", "Ge", "Ge", "V", "V", "V", "V", "V"], "cartesian_positions_angstrom": [[-4.009, -2.802, -17.27], [-8.028, -5.214, -17.27], [-8.027, -0.394, -17.254], [-4.01, -7.622, -17.253], [-8.025, -10.031, -17.234], [-9.419, -7.625, -17.239], [-5.401, -0.381, -17.242], [-2.614, -0.393, -17.236], [-6.631, -7.639, -17.233], [-5.394, -5.204, -17.219], [-1.38, -2.813, -17.219], [-6.639, -2.813, -17.213], [-2.623, -5.204, -17.215], [-5.377, -10.04, -17.153], [-10.668, -10.024, -17.147], [-8.027, -7.619, -15.213], [-4.013, -0.397, -15.215], [-4.014, -5.202, -15.162], [-8.026, -2.815, -15.161], [-4.014, -10.029, -15.021], [-6.688, -0.448, -14.954], [-2.67, -7.558, -14.952], [-1.337, -0.46, -14.946], [-5.349, -7.565, -14.944], [-6.704, -5.235, -14.936], [-2.687, -2.775, -14.934], [-5.332, -2.777, -14.925], [-9.35, -5.242, -14.927], [-6.703, -10.029, -14.885], [-9.346, -10.031, -14.875], [-8.027, -3.634, -12.796], [-4.017, -4.378, -12.798], [-8.022, -7.974, -12.784], [-4.014, -0.036, -12.787], [-4.012, -8.642, -12.74], [-4.014, -11.413, -12.74], [-2.007, -4.008, -11.361], [-6.021, -4.009, -11.357], [-10.042, -8.069, -11.347], [-6.013, -11.993, -11.346], [-10.044, -11.994, -11.347], [-6.01, -8.069, -11.342], [-2.001, -1.992, -9.955], [-2.015, -6.024, -9.955], [-6.029, -1.991, -9.953], [-6.015, -6.025, -9.951], [-10.019, -10.031, -9.879], [-6.04, -10.032, -9.876], [-4.014, -1.984, -8.54], [-8.03, -6.037, -8.539], [-8.03, -2.008, -8.528], [-4.013, -6.014, -8.526], [-4.014, -10.034, -8.489], [-8.03, -10.034, -8.466], [-4.013, -3.998, -7.11], [-8.028, -4.022, -7.11], [-4.013, -8.016, -7.09], [-8.028, -0.007, -7.09], [-8.028, -8.014, -7.078], [-4.013, -0.008, -7.077], [-10.037, -8.025, -5.659], [-2.005, -4.014, -5.673], [-6.017, -8.025, -5.659], [-6.02, -4.014, -5.673], [-10.037, -12.047, -5.658], [-6.017, -12.047, -5.658], [-10.037, -10.037, -4.256], [-2.007, -6.022, -4.256], [-6.022, -10.037, -4.256], [-6.022, -6.022, -4.256], [-6.022, -2.007, -4.256], [-2.007, -2.007, -4.256], [-8.029, -10.037, -2.844], [-8.029, -6.022, -2.844], [-4.015, -10.037, -2.844], [-4.015, -6.022, -2.844], [-4.015, -2.007, -2.844], [-8.029, -2.007, -2.844], [-8.029, -8.029, -1.422], [-8.029, -4.015, -1.422], [-4.015, -8.029, -1.422], [-4.015, -4.015, -1.422], [-8.029, -12.044, -1.422], [0.0, 0.0, -1.422], [-10.037, -8.029, 0.0], [-2.007, -4.015, 0.0], [-6.022, -8.029, 0.0], [-6.022, -4.015, 0.0], [-10.037, -12.044, 0.0], [-6.022, -12.044, 0.0], [-10.037, -10.037, 1.411], [-2.007, -6.022, 1.411], [-6.022, -10.037, 1.411], [-6.022, -6.022, 1.411], [-6.022, -2.007, 1.411], [-2.007, -2.007, 1.411], [-8.029, -10.037, 2.822], [-8.029, -6.022, 2.822], [-4.015, -10.037, 2.822], [-4.015, -6.022, 2.822], [-4.015, -2.007, 2.822], [-8.029, -2.007, 2.822], [-8.029, -8.029, 4.245], [-8.029, -4.015, 4.245], [-4.015, -8.029, 4.245], [-4.015, -4.015, 4.245], [-8.029, -12.044, 4.245], [0.0, 0.0, 4.245], [-10.03, -8.057, 5.681], [-2.008, -4.013, 5.668], [-6.025, -8.033, 5.676], [-6.021, -4.015, 5.667], [-10.033, -12.052, 5.681], [-6.028, -12.03, 5.69], [-2.039, -6.033, 7.049], [-5.989, -6.02, 7.063], [-6.056, -2.018, 7.078], [-1.982, -2.006, 7.075], [-10.02, -10.061, 7.11], [-6.043, -10.02, 7.111], [-8.036, -5.937, 8.416], [-4.019, -2.107, 8.454], [-4.016, -10.045, 8.485], [-4.008, -6.063, 8.519], [-8.034, -1.986, 8.549], [-8.032, -10.041, 8.596], [-8.091, -7.835, 9.878], [-3.96, -0.191, 9.902], [-4.019, -8.091, 9.934], [-8.029, -4.008, 9.952], [-4.024, -4.074, 9.955], [-4.012, -11.988, 9.949], [-6.112, -8.309, 11.239], [-9.951, -11.747, 11.257], [-6.03, -4.097, 11.341], [-10.021, -7.738, 11.376], [-2.026, -0.26, 11.394], [-2.01, -4.067, 11.475], [-8.025, -10.018, 11.5], [-7.34, -6.331, 13.407], [-4.714, -1.621, 13.414], [-9.043, -8.834, 13.441], [-9.996, -6.18, 13.457], [-7.024, -11.182, 13.452], [-4.586, -6.556, 13.458], [-7.438, -1.444, 13.464], [-2.057, -1.774, 13.48], [-4.021, -10.004, 13.489], [-3.47, -4.01, 13.585], [-8.589, -3.931, 13.587], [-6.123, -8.67, 13.615], [-9.947, -11.329, 13.624], [-6.032, -3.951, 13.683], [-8.673, -6.369, 15.652], [-0.688, -1.54, 15.656], [-3.382, -1.59, 15.662], [-3.332, -6.408, 15.656], [-4.644, -8.721, 15.663], [-11.425, -11.274, 15.668], [-7.453, -8.788, 15.682], [-8.612, -11.214, 15.686], [-6.024, -6.366, 15.736], [-6.028, -1.581, 15.748], [-2.014, -3.979, 15.76], [-4.671, -3.994, 15.8], [-7.384, -3.965, 15.803], [-10.043, -8.81, 15.761], [-6.024, -11.186, 15.764], [-6.693, -7.606, 17.868], [-2.675, -5.198, 17.889], [-6.671, -2.756, 17.92], [-2.666, -0.375, 17.882], [-10.703, -10.032, 17.858], [-9.38, -7.582, 17.882], [-5.377, -5.204, 17.92], [-1.345, -2.76, 17.887], [-5.357, -0.349, 17.876], [-5.358, -9.966, 17.859], [-4.015, -7.582, 17.908], [-8.042, -5.193, 17.926], [-4.009, -2.764, 17.928], [-8.035, -0.372, 17.91], [-8.031, -9.997, 17.916], [-6.027, -8.793, 20.065], [-10.044, -6.386, 20.075], [-6.028, -3.977, 20.075], [-2.012, -1.567, 20.073], [-10.044, -11.2, 20.065], [-3.351, -8.812, 20.066], [-7.37, -6.403, 20.08], [-3.356, -3.987, 20.084], [-7.378, -1.568, 20.092], [-7.367, -11.21, 20.074], [-4.674, -6.389, 20.094], [-8.696, -3.97, 20.085], [-4.68, -1.554, 20.082], [-4.684, -11.186, 20.066], [-8.697, -8.788, 20.079], [-4.677, -8.805, 22.268], [-8.691, -6.398, 22.271], [-4.681, -3.993, 22.276], [-0.668, -1.58, 22.275], [-8.694, -11.212, 22.265], [-3.355, -6.383, 22.277], [-7.372, -3.976, 22.276], [-3.358, -1.565, 22.269], [-11.39, -11.197, 22.263], [-7.369, -8.787, 22.272], [-10.041, -8.792, 22.279], [-6.027, -6.387, 22.282], [-2.012, -3.98, 22.284], [-6.027, -1.569, 22.277], [-6.026, -11.201, 22.276], [-6.684, -7.575, 24.477], [-2.664, -5.184, 24.47], [-6.676, -2.766, 24.465], [-2.664, -0.355, 24.458], [-10.692, -9.991, 24.456], [-9.384, -7.593, 24.468], [-5.364, -5.203, 24.482], [-1.356, -2.787, 24.465], [-5.37, -0.374, 24.459], [-5.371, -10.01, 24.466], [-4.023, -7.583, 24.441], [-8.027, -5.191, 24.442], [-4.018, -2.772, 24.431], [-8.032, -0.363, 24.429], [-8.032, -10.0, 24.429]]}, "structure_relaxed_in_r2scan": {"lattice_angstrom": [[-8.029, 0.0, 0.0], [-4.015, -12.044, 0.0], [-2.013, 3.639, 43.984]], "species": ["V", "V", "V", "V", "V", "Ge", "Ge", "Ge", "Ge", "Ge", "Ge", "Ge", "Ge", "Ge", "Ge", "V", "V", "V", "V", "V", "Ge", "Ge", "Ge", "Ge", "Ge", "Ge", "Ge", "Ge", "Ge", "Ge", "Ga", "Ga", "Ga", "Ga", "Ga", "Ga", "As", "As", "As", "As", "As", "As", "Al", "Al", "Al", "Al", "Al", "Al", "As", "As", "As", "As", "As", "As", "Ga", "Ga", "Ga", "Ga", "Ga", "Ga", "As", "As", "As", "As", "As", "As", "Al", "Al", "Al", "Al", "Al", "Al", "As", "As", "As", "As", "As", "As", "Ga", "Ga", "Ga", "Ga", "Ga", "Ga", "As", "As", "As", "As", "As", "As", "Al", "Al", "Al", "Al", "Al", "Al", "As", "As", "As", "As", "As", "As", "Ga", "Ga", "Ga", "Ga", "Ga", "Ga", "As", "As", "As", "As", "As", "As", "Al", "Al", "Al", "Al", "Al", "Al", "As", "As", "As", "As", "As", "As", "Ga", "Ga", "Ga", "Ga", "Ga", "Ga", "As", "As", "As", "As", "As", "As", "V", "Ge", "Ge", "Ge", "V", "Ge", "Ge", "Ge", "V", "Ge", "Ge", "Ge", "V", "V", "V", "Ge", "Ge", "Ge", "Ge", "Ge", "Ge", "Ge", "Ge", "V", "V", "V", "Ge", "Ge", "V", "V", "Ge", "Ge", "Ge", "Ge", "Ge", "Ge", "Ge", "Ge", "Ge", "Ge", "V", "V", "V", "V", "V", "V", "V", "V", "V", "V", "Ge", "Ge", "Ge", "Ge", "Ge", "Ge", "Ge", "Ge", "Ge", "Ge", "Ge", "Ge", "Ge", "Ge", "Ge", "Ge", "Ge", "Ge", "Ge", "Ge", "V", "V", "V", "V", "V", "Ge", "Ge", "Ge", "Ge", "Ge", "Ge", "Ge", "Ge", "Ge", "Ge", "V", "V", "V", "V", "V"], "cartesian_positions_angstrom": [[-4.01, -2.793, -17.341], [-8.029, -5.224, -17.34], [-8.029, -0.41, -17.346], [-4.01, -7.609, -17.344], [-8.026, -10.032, -17.294], [-9.426, -7.628, -17.274], [-5.408, -0.395, -17.289], [-2.612, -0.389, -17.276], [-6.629, -7.624, -17.286], [-5.394, -5.215, -17.26], [-1.379, -2.819, -17.252], [-6.644, -2.802, -17.262], [-2.63, -5.199, -17.252], [-5.385, -10.048, -17.199], [-10.666, -10.014, -17.197], [-8.021, -7.646, -15.254], [-4.018, -0.372, -15.256], [-4.017, -5.149, -15.158], [-8.021, -2.868, -15.158], [-4.012, -10.031, -15.026], [-6.723, -0.4, -14.984], [-2.735, -7.556, -14.964], [-1.278, -0.467, -14.963], [-5.319, -7.611, -14.977], [-6.726, -5.207, -14.951], [-2.764, -2.773, -14.943], [-5.312, -2.804, -14.95], [-9.273, -5.247, -14.942], [-6.746, -10.024, -14.89], [-9.3, -10.038, -14.888], [-8.028, -3.615, -12.774], [-4.014, -4.403, -12.775], [-8.024, -7.927, -12.802], [-4.018, -0.095, -12.804], [-4.006, -8.618, -12.757], [-4.021, -11.448, -12.757], [-2.006, -4.012, -11.334], [-6.021, -4.012, -11.334], [-10.04, -8.058, -11.341], [-6.018, -12.01, -11.342], [-10.049, -12.008, -11.346], [-6.008, -8.061, -11.344], [-2.005, -1.993, -9.938], [-2.008, -6.031, -9.938], [-6.026, -1.991, -9.939], [-6.016, -6.034, -9.939], [-10.007, -10.034, -9.889], [-6.05, -10.035, -9.889], [-4.016, -1.986, -8.518], [-8.027, -6.04, -8.519], [-8.03, -2.003, -8.513], [-4.013, -6.023, -8.513], [-4.014, -10.035, -8.502], [-8.029, -10.035, -8.455], [-4.014, -4.008, -7.107], [-8.028, -4.019, -7.107], [-4.014, -8.028, -7.092], [-8.029, 0.002, -7.092], [-8.029, -8.019, -7.071], [-4.014, -0.008, -7.071], [-10.041, -8.026, -5.659], [-2.007, -4.014, -5.674], [-6.016, -8.026, -5.659], [-6.022, -4.014, -5.674], [-10.041, -12.046, -5.659], [-6.016, -12.046, -5.659], [-10.037, -10.037, -4.256], [-2.007, -6.022, -4.256], [-6.022, -10.037, -4.256], [-6.022, -6.022, -4.256], [-6.022, -2.007, -4.256], [-2.007, -2.007, -4.256], [-8.029, -10.037, -2.844], [-8.029, -6.022, -2.844], [-4.015, -10.037, -2.844], [-4.015, -6.022, -2.844], [-4.015, -2.007, -2.844], [-8.029, -2.007, -2.844], [-8.029, -8.029, -1.422], [-8.029, -4.015, -1.422], [-4.015, -8.029, -1.422], [-4.015, -4.015, -1.422], [-8.029, -12.044, -1.422], [0.0, 0.0, -1.422], [-10.037, -8.029, 0.0], [-2.007, -4.015, 0.0], [-6.022, -8.029, 0.0], [-6.022, -4.015, 0.0], [-10.037, -12.044, 0.0], [-6.022, -12.044, 0.0], [-10.037, -10.037, 1.411], [-2.007, -6.022, 1.411], [-6.022, -10.037, 1.411], [-6.022, -6.022, 1.411], [-6.022, -2.007, 1.411], [-2.007, -2.007, 1.411], [-8.029, -10.037, 2.822], [-8.029, -6.022, 2.822], [-4.015, -10.037, 2.822], [-4.015, -6.022, 2.822], [-4.015, -2.007, 2.822], [-8.029, -2.007, 2.822], [-8.029, -8.029, 4.245], [-8.029, -4.015, 4.245], [-4.015, -8.029, 4.245], [-4.015, -4.015, 4.245], [-8.029, -12.044, 4.245], [0.0, 0.0, 4.245], [-10.033, -8.05, 5.674], [-2.008, -4.013, 5.664], [-6.025, -8.025, 5.667], [-6.022, -4.014, 5.656], [-10.034, -12.05, 5.668], [-6.026, -12.024, 5.677], [-2.037, -6.029, 7.061], [-5.982, -6.012, 7.065], [-6.063, -2.017, 7.069], [-1.981, -2.0, 7.067], [-10.024, -10.06, 7.097], [-6.038, -10.013, 7.098], [-8.024, -5.917, 8.412], [-4.023, -2.111, 8.421], [-4.015, -10.036, 8.463], [-4.005, -6.052, 8.534], [-8.039, -1.976, 8.54], [-8.032, -10.038, 8.555], [-8.052, -7.847, 9.826], [-3.995, -0.177, 9.838], [-3.994, -8.093, 9.936], [-8.021, -3.992, 9.952], [-4.027, -4.042, 9.953], [-4.035, -11.976, 9.94], [-6.091, -8.401, 11.218], [-9.968, -11.652, 11.223], [-6.025, -4.018, 11.334], [-9.973, -7.759, 11.336], [-2.071, -0.248, 11.342], [-2.009, -4.026, 11.447], [-8.035, -10.017, 11.531], [-7.313, -6.325, 13.448], [-4.731, -1.646, 13.451], [-9.035, -8.841, 13.46], [-9.963, -6.189, 13.414], [-7.029, -11.184, 13.461], [-4.536, -6.639, 13.435], [-7.492, -1.37, 13.441], [-2.084, -1.793, 13.424], [-4.02, -10.014, 13.488], [-3.462, -4.023, 13.565], [-8.593, -3.949, 13.567], [-6.131, -8.685, 13.61], [-9.934, -11.336, 13.614], [-6.027, -3.976, 13.69], [-8.67, -6.384, 15.658], [-0.687, -1.563, 15.648], [-3.38, -1.588, 15.662], [-3.332, -6.402, 15.649], [-4.664, -8.742, 15.672], [-11.4, -11.272, 15.673], [-7.437, -8.798, 15.688], [-8.627, -11.216, 15.69], [-6.007, -6.382, 15.719], [-6.041, -1.586, 15.724], [-2.011, -3.984, 15.725], [-4.666, -4.012, 15.789], [-7.385, -3.959, 15.791], [-10.036, -8.817, 15.772], [-6.027, -11.195, 15.772], [-6.694, -7.608, 17.889], [-2.673, -5.202, 17.897], [-6.679, -2.769, 17.927], [-2.668, -0.384, 17.899], [-10.706, -10.032, 17.882], [-9.38, -7.583, 17.899], [-5.369, -5.201, 17.926], [-1.347, -2.765, 17.895], [-5.356, -0.359, 17.89], [-5.359, -9.978, 17.883], [-4.013, -7.592, 17.902], [-8.039, -5.198, 17.926], [-4.011, -2.772, 17.925], [-8.035, -0.376, 17.903], [-8.032, -10.005, 17.904], [-6.025, -8.8, 20.092], [-10.04, -6.393, 20.099], [-6.025, -3.985, 20.101], [-2.009, -1.574, 20.098], [-10.04, -11.21, 20.088], [-3.358, -8.815, 20.088], [-7.376, -6.408, 20.099], [-3.36, -3.997, 20.099], [-7.381, -1.577, 20.106], [-7.374, -11.217, 20.092], [-4.668, -6.391, 20.107], [-8.692, -3.971, 20.098], [-4.674, -1.559, 20.097], [-4.676, -11.194, 20.086], [-8.69, -8.792, 20.096], [-4.676, -8.811, 22.308], [-8.693, -6.406, 22.31], [-4.679, -4.0, 22.314], [-0.666, -1.588, 22.311], [-8.694, -11.222, 22.304], [-3.354, -6.378, 22.315], [-7.374, -3.973, 22.313], [-3.356, -1.562, 22.306], [-11.387, -11.195, 22.301], [-7.371, -8.784, 22.312], [-10.038, -8.796, 22.304], [-6.026, -6.392, 22.306], [-2.013, -3.985, 22.31], [-6.023, -1.575, 22.303], [-6.026, -11.21, 22.299], [-6.687, -7.568, 24.519], [-2.667, -5.178, 24.516], [-6.682, -2.759, 24.504], [-2.671, -0.349, 24.505], [-10.696, -9.986, 24.496], [-9.382, -7.606, 24.512], [-5.362, -5.216, 24.52], [-1.353, -2.798, 24.501], [-5.365, -0.388, 24.505], [-5.367, -10.025, 24.502], [-4.026, -7.586, 24.488], [-8.024, -5.198, 24.489], [-4.018, -2.776, 24.482], [-8.033, -0.368, 24.476], [-8.031, -10.008, 24.483]]}}, {"contact_face": "(10-10)", "contact_strains_percent": [4.3, -1.4], "area_angstrom2": 96.7, "formula": "Al24As54Ga25Ge57V35", "electron_barrier_eV": 0.95, "hole_barrier_eV": 0.79, "interface_energy_J_per_m2": 1.03, "rough_electron_barriers_at_the_semiconductors_upper_and_lower_faces_from_the_field_in_its_middle_eV": [0.87, 1.02], "k_mesh": [4, 2, 1], "largest_force_eV_per_angstrom": 0.1, "relaxation_settled": true, "thickest_mixed_layer_angstrom": 0.7, "contact_atoms": 92, "contact_atoms_over_3.6_angstrom_from_the_semiconductors": 58, "structure_from_the_learned_potential": {"lattice_angstrom": [[8.029, 0.0, 0.0], [0.0, 12.044, 0.0], [-2.614, 3.988, 38.81]], "species": ["V", "V", "V", "Ge", "Ge", "Ge", "Ge", "Ge", "Ge", "Ge", "Ge", "V", "V", "V", "V", "V", "V", "Ge", "Ge", "Ga", "Ge", "Ge", "As", "As", "As", "As", "As", "As", "Al", "Al", "Al", "Al", "Al", "Al", "As", "As", "As", "As", "As", "As", "Ga", "Ga", "Ga", "Ga", "Ga", "Ga", "As", "As", "As", "As", "As", "As", "Al", "Al", "Al", "Al", "Al", "Al", "As", "As", "As", "As", "As", "As", "Ga", "Ga", "Ga", "Ga", "Ga", "Ga", "As", "As", "As", "As", "As", "As", "Al", "Al", "Al", "Al", "Al", "Al", "As", "As", "As", "As", "As", "As", "Ga", "Ga", "Ga", "Ga", "Ga", "Ga", "As", "As", "As", "As", "As", "As", "Al", "Al", "Al", "Al", "Al", "Al", "As", "As", "As", "As", "As", "As", "Ga", "Ga", "Ga", "Ga", "Ga", "Ga", "As", "As", "As", "As", "As", "As", "V", "V", "Ge", "Ge", "V", "V", "V", "V", "V", "V", "Ge", "Ge", "Ge", "Ge", "Ge", "Ge", "Ge", "V", "V", "V", "Ge", "Ge", "Ge", "Ge", "Ge", "Ge", "Ge", "Ge", "Ge", "V", "V", "V", "V", "V", "V", "Ge", "Ge", "Ge", "Ge", "Ge", "Ge", "Ge", "Ge", "Ge", "V", "V", "V", "Ge", "Ge", "Ge", "Ge", "Ge", "Ge", "Ge", "Ge", "Ge", "V", "V", "V", "V", "V", "V", "Ge", "Ge", "Ge", "Ge", "Ge", "Ge", "Ge", "Ge", "Ge"], "cartesian_positions_angstrom": [[2.668, 4.064, -15.502], [5.374, 12.005, -15.511], [8.035, 8.037, -15.504], [4.23, 9.704, -14.924], [3.819, 6.365, -14.925], [6.994, 5.822, -14.643], [1.053, 10.241, -14.643], [1.656, 1.718, -14.511], [6.389, 2.304, -14.502], [6.584, 10.149, -13.968], [1.464, 5.918, -13.971], [2.797, 11.546, -13.581], [5.483, 7.806, -13.626], [2.561, 8.263, -13.625], [5.24, 4.525, -13.577], [0.171, 3.777, -13.416], [7.873, 0.245, -13.417], [3.234, 3.214, -13.089], [4.816, 0.787, -13.091], [0.006, 8.037, -12.901], [3.964, 6.36, -12.235], [4.069, 9.718, -12.231], [6.423, 4.03, -11.493], [1.615, 12.038, -11.494], [1.589, 3.816, -11.368], [6.453, 0.209, -11.363], [6.2, 7.863, -11.211], [1.829, 8.206, -11.209], [5.837, 10.109, -10.111], [2.187, 5.963, -10.105], [1.899, 1.888, -9.926], [6.136, 2.139, -9.925], [6.292, 5.854, -9.84], [1.735, 10.215, -9.838], [4.017, 2.01, -8.631], [4.143, 5.977, -8.587], [3.886, 10.09, -8.586], [0.236, 5.996, -8.475], [7.789, 10.07, -8.477], [0.003, 2.012, -8.401], [4.015, 8.033, -7.162], [4.047, 3.996, -7.129], [3.988, 0.025, -7.128], [0.0, 8.034, -7.102], [7.953, 12.031, -7.028], [0.081, 4.034, -7.026], [5.952, 0.006, -5.641], [6.049, 4.013, -5.676], [6.008, 8.024, -5.691], [1.985, 0.002, -5.676], [2.084, 4.009, -5.641], [2.023, 8.035, -5.691], [6.022, 10.037, -4.256], [6.022, 2.007, -4.256], [6.022, 6.022, -4.256], [2.007, 10.037, -4.256], [2.007, 2.007, -4.256], [2.007, 6.022, -4.256], [0.0, 10.037, -2.844], [0.0, 2.007, -2.844], [0.0, 6.022, -2.844], [4.015, 10.037, -2.844], [4.015, 2.007, -2.844], [4.015, 6.022, -2.844], [0.0, 0.0, -1.422], [8.029, 4.015, -1.422], [8.029, 8.029, -1.422], [4.015, 12.044, -1.422], [4.015, 4.015, -1.422], [4.015, 8.029, -1.422], [6.022, 0.0, 0.0], [6.022, 4.015, 0.0], [6.022, 8.029, 0.0], [2.007, 0.0, 0.0], [2.007, 4.015, 0.0], [2.007, 8.029, 0.0], [6.022, 10.037, 1.411], [6.022, 2.007, 1.411], [6.022, 6.022, 1.411], [2.007, 10.037, 1.411], [2.007, 2.007, 1.411], [2.007, 6.022, 1.411], [0.0, 10.037, 2.822], [0.0, 2.007, 2.822], [0.0, 6.022, 2.822], [4.015, 10.037, 2.822], [4.015, 2.007, 2.822], [4.015, 6.022, 2.822], [0.0, 0.0, 4.245], [8.029, 4.015, 4.245], [8.029, 8.029, 4.245], [4.015, 12.044, 4.245], [4.015, 4.015, 4.245], [4.015, 8.029, 4.245], [6.023, -0.024, 5.662], [6.019, 4.025, 5.678], [6.02, 8.019, 5.681], [2.011, -0.024, 5.683], [2.007, 4.02, 5.67], [2.011, 8.051, 5.686], [5.988, 1.991, 7.038], [2.03, 1.999, 7.054], [1.964, 6.035, 7.067], [6.064, 10.024, 7.09], [6.025, 6.026, 7.107], [2.014, 10.036, 7.145], [8.014, 1.982, 8.381], [3.965, 5.953, 8.487], [4.078, 10.086, 8.532], [4.017, 1.959, 8.508], [8.033, 6.124, 8.557], [-0.005, 10.004, 8.571], [7.965, 3.999, 9.72], [4.063, 8.001, 9.795], [8.003, 0.042, 9.88], [3.97, 3.95, 9.92], [4.044, 0.016, 10.056], [0.023, 8.081, 10.176], [1.758, 3.524, 11.341], [1.933, 11.999, 11.344], [6.111, 3.999, 11.359], [6.116, 0.314, 11.428], [5.707, 7.676, 11.699], [2.46, 8.35, 11.708], [3.767, 4.085, 12.594], [0.073, 7.997, 12.754], [1.498, 5.646, 12.97], [6.671, 10.394, 12.976], [1.652, 1.686, 13.105], [6.758, 5.684, 13.136], [1.337, 10.287, 13.127], [6.486, 2.339, 13.132], [4.274, 9.424, 13.193], [3.949, 6.524, 13.214], [4.104, 1.809, 13.633], [7.829, 0.272, 14.179], [0.326, 3.718, 14.234], [3.11, 11.609, 14.27], [2.388, 8.214, 14.42], [5.817, 7.798, 14.44], [5.201, 4.32, 14.571], [2.733, 3.987, 15.142], [5.445, 0.01, 15.197], [0.086, 8.012, 15.307], [1.211, 10.393, 15.73], [1.605, 1.624, 15.72], [4.319, 9.662, 15.771], [7.021, 5.667, 15.787], [6.607, 2.311, 15.758], [3.883, 6.386, 15.798], [1.438, 5.986, 16.478], [4.08, 1.972, 16.443], [6.782, 10.033, 16.461], [0.289, 3.657, 17.167], [2.957, 11.687, 17.156], [5.649, 7.666, 17.224], [5.21, 4.327, 17.182], [7.886, 0.328, 17.155], [2.538, 8.35, 17.212], [2.756, 3.983, 17.86], [5.423, 12.027, 17.849], [0.076, 8.004, 17.92], [6.984, 5.685, 18.555], [1.635, 1.682, 18.498], [4.32, 9.698, 18.528], [6.538, 2.31, 18.52], [1.189, 10.322, 18.509], [3.868, 6.305, 18.562], [1.411, 6.0, 19.269], [4.087, 1.998, 19.232], [6.76, 10.015, 19.242], [5.225, 4.317, 19.933], [7.893, 0.31, 19.845], [2.541, 8.34, 19.91], [0.289, 3.664, 19.896], [2.959, 11.698, 19.848], [5.632, 7.678, 19.933], [0.092, 7.99, 20.639], [2.736, 4.006, 20.621], [5.429, 12.025, 20.602], [6.977, 5.704, 21.302], [1.633, 1.67, 21.214], [4.304, 9.713, 21.233], [3.872, 6.294, 21.302], [6.548, 2.299, 21.227], [1.186, 10.337, 21.222], [1.41, 6.0, 22.14], [4.117, 2.033, 22.026], [6.733, 9.969, 22.027], [5.616, 7.6, 22.725], [0.219, 3.702, 22.669], [2.99, 11.712, 22.546], [5.235, 4.393, 22.725], [7.859, 0.288, 22.547], [2.607, 8.292, 22.678]]}, "structure_relaxed_in_r2scan": {"lattice_angstrom": [[8.029, 0.0, 0.0], [0.0, 12.044, 0.0], [-2.6, 3.978, 38.833]], "species": ["V", "V", "V", "Ge", "Ge", "Ge", "Ge", "Ge", "Ge", "Ge", "Ge", "V", "V", "V", "V", "V", "V", "Ge", "Ge", "Ga", "Ge", "Ge", "As", "As", "As", "As", "As", "As", "Al", "Al", "Al", "Al", "Al", "Al", "As", "As", "As", "As", "As", "As", "Ga", "Ga", "Ga", "Ga", "Ga", "Ga", "As", "As", "As", "As", "As", "As", "Al", "Al", "Al", "Al", "Al", "Al", "As", "As", "As", "As", "As", "As", "Ga", "Ga", "Ga", "Ga", "Ga", "Ga", "As", "As", "As", "As", "As", "As", "Al", "Al", "Al", "Al", "Al", "Al", "As", "As", "As", "As", "As", "As", "Ga", "Ga", "Ga", "Ga", "Ga", "Ga", "As", "As", "As", "As", "As", "As", "Al", "Al", "Al", "Al", "Al", "Al", "As", "As", "As", "As", "As", "As", "Ga", "Ga", "Ga", "Ga", "Ga", "Ga", "As", "As", "As", "As", "As", "As", "V", "V", "Ge", "Ge", "V", "V", "V", "V", "V", "V", "Ge", "Ge", "Ge", "Ge", "Ge", "Ge", "Ge", "V", "V", "V", "Ge", "Ge", "Ge", "Ge", "Ge", "Ge", "Ge", "Ge", "Ge", "V", "V", "V", "V", "V", "V", "Ge", "Ge", "Ge", "Ge", "Ge", "Ge", "Ge", "Ge", "Ge", "V", "V", "V", "Ge", "Ge", "Ge", "Ge", "Ge", "Ge", "Ge", "Ge", "Ge", "V", "V", "V", "V", "V", "V", "Ge", "Ge", "Ge", "Ge", "Ge", "Ge", "Ge", "Ge", "Ge"], "cartesian_positions_angstrom": [[2.652, 4.078, -15.541], [5.384, 12.003, -15.553], [8.033, 8.044, -15.516], [4.24, 9.727, -14.924], [3.799, 6.359, -14.92], [6.98, 5.829, -14.699], [1.062, 10.257, -14.7], [1.648, 1.718, -14.564], [6.386, 2.324, -14.564], [6.595, 10.172, -14.004], [1.448, 5.91, -13.999], [2.793, 11.573, -13.584], [5.482, 7.819, -13.647], [2.561, 8.271, -13.643], [5.25, 4.52, -13.576], [0.134, 3.807, -13.402], [7.898, 0.234, -13.403], [3.224, 3.192, -13.142], [4.841, 0.8, -13.138], [0.006, 8.038, -12.894], [4.038, 6.354, -12.221], [4.006, 9.747, -12.223], [6.389, 4.034, -11.467], [1.651, 12.035, -11.47], [1.609, 3.826, -11.39], [6.443, 0.198, -11.378], [6.181, 7.858, -11.195], [1.86, 8.209, -11.196], [5.792, 10.096, -10.142], [2.234, 5.97, -10.137], [1.908, 1.898, -9.927], [6.127, 2.13, -9.923], [6.269, 5.853, -9.819], [1.764, 10.216, -9.819], [4.017, 2.01, -8.612], [4.135, 5.969, -8.543], [3.896, 10.097, -8.542], [0.255, 5.99, -8.497], [7.775, 10.075, -8.5], [0.004, 2.012, -8.404], [4.016, 8.033, -7.143], [4.039, 3.993, -7.108], [3.994, 0.029, -7.107], [0.001, 8.034, -7.122], [7.96, 12.023, -7.037], [0.074, 4.041, -7.035], [5.964, 0.009, -5.64], [6.047, 4.011, -5.674], [6.018, 8.023, -5.692], [1.985, 0.004, -5.674], [2.069, 4.006, -5.639], [2.014, 8.036, -5.692], [6.022, 10.037, -4.256], [6.022, 2.007, -4.256], [6.022, 6.022, -4.256], [2.007, 10.037, -4.256], [2.007, 2.007, -4.256], [2.007, 6.022, -4.256], [0.0, 10.037, -2.844], [0.0, 2.007, -2.844], [0.0, 6.022, -2.844], [4.015, 10.037, -2.844], [4.015, 2.007, -2.844], [4.015, 6.022, -2.844], [0.0, 0.0, -1.422], [8.029, 4.015, -1.422], [8.029, 8.029, -1.422], [4.015, 12.044, -1.422], [4.015, 4.015, -1.422], [4.015, 8.029, -1.422], [6.022, 0.0, 0.0], [6.022, 4.015, 0.0], [6.022, 8.029, 0.0], [2.007, 0.0, 0.0], [2.007, 4.015, 0.0], [2.007, 8.029, 0.0], [6.022, 10.037, 1.411], [6.022, 2.007, 1.411], [6.022, 6.022, 1.411], [2.007, 10.037, 1.411], [2.007, 2.007, 1.411], [2.007, 6.022, 1.411], [0.0, 10.037, 2.822], [0.0, 2.007, 2.822], [0.0, 6.022, 2.822], [4.015, 10.037, 2.822], [4.015, 2.007, 2.822], [4.015, 6.022, 2.822], [0.0, 0.0, 4.245], [8.029, 4.015, 4.245], [8.029, 8.029, 4.245], [4.015, 12.044, 4.245], [4.015, 4.015, 4.245], [4.015, 8.029, 4.245], [6.022, -0.016, 5.657], [6.018, 4.024, 5.669], [6.018, 8.022, 5.671], [2.008, -0.017, 5.676], [2.004, 4.019, 5.661], [2.008, 8.049, 5.676], [5.974, 1.998, 7.049], [2.031, 2.006, 7.062], [1.964, 6.032, 7.064], [6.051, 10.026, 7.085], [6.019, 6.025, 7.101], [2.012, 10.036, 7.137], [8.008, 1.984, 8.382], [3.965, 5.974, 8.473], [4.066, 10.095, 8.511], [4.006, 1.98, 8.533], [8.025, 6.117, 8.555], [-0.011, 9.998, 8.558], [7.951, 3.991, 9.737], [4.058, 8.022, 9.8], [7.983, 0.042, 9.872], [3.952, 3.997, 9.933], [4.05, 0.009, 10.062], [0.012, 8.076, 10.16], [1.727, 3.496, 11.365], [1.919, 11.977, 11.328], [6.08, 4.011, 11.376], [6.118, 0.294, 11.433], [5.687, 7.725, 11.682], [2.465, 8.323, 11.702], [3.699, 4.087, 12.624], [0.071, 7.998, 12.733], [1.529, 5.725, 13.006], [6.636, 10.342, 13.008], [1.634, 1.658, 13.097], [6.734, 5.719, 13.136], [1.373, 10.25, 13.127], [6.529, 2.321, 13.112], [4.227, 9.403, 13.209], [3.995, 6.512, 13.222], [4.124, 1.82, 13.675], [7.844, 0.233, 14.195], [0.331, 3.747, 14.24], [3.115, 11.621, 14.282], [2.408, 8.174, 14.458], [5.821, 7.847, 14.453], [5.222, 4.31, 14.552], [2.741, 3.977, 15.128], [5.47, 0.024, 15.221], [0.096, 8.008, 15.31], [1.208, 10.4, 15.722], [1.613, 1.606, 15.712], [4.29, 9.674, 15.782], [7.024, 5.664, 15.784], [6.627, 2.323, 15.744], [3.924, 6.379, 15.809], [1.454, 5.994, 16.453], [4.093, 1.985, 16.427], [6.77, 10.006, 16.459], [0.307, 3.674, 17.149], [2.975, 11.702, 17.131], [5.661, 7.664, 17.237], [5.22, 4.316, 17.179], [7.866, 0.31, 17.124], [2.551, 8.324, 17.212], [2.762, 3.989, 17.857], [5.427, 12.028, 17.87], [0.088, 8.0, 17.91], [6.993, 5.691, 18.56], [1.64, 1.677, 18.486], [4.324, 9.693, 18.54], [6.545, 2.314, 18.516], [1.201, 10.323, 18.502], [3.874, 6.294, 18.573], [1.422, 5.998, 19.282], [4.097, 1.996, 19.253], [6.771, 10.005, 19.244], [5.237, 4.314, 19.945], [7.896, 0.304, 19.849], [2.543, 8.345, 19.924], [0.298, 3.654, 19.898], [2.968, 11.704, 19.856], [5.635, 7.672, 19.95], [0.087, 8.008, 20.64], [2.751, 3.985, 20.616], [5.434, 12.024, 20.598], [6.993, 5.728, 21.337], [1.642, 1.682, 21.223], [4.312, 9.723, 21.26], [3.87, 6.26, 21.344], [6.559, 2.284, 21.246], [1.194, 10.322, 21.23], [1.416, 5.995, 22.074], [4.125, 2.008, 22.033], [6.745, 9.989, 22.039], [5.609, 7.628, 22.734], [0.251, 3.71, 22.681], [2.986, 11.707, 22.559], [5.254, 4.366, 22.73], [7.88, 0.292, 22.557], [2.586, 8.283, 22.69]]}}, {"contact_face": "(10-10)", "contact_strains_percent": [4.3, -1.4], "area_angstrom2": 96.7, "formula": "Al22As49Ga24Ge63V36", "electron_barrier_eV": 1.02, "hole_barrier_eV": 0.72, "interface_energy_J_per_m2": 1.1, "rough_electron_barriers_at_the_semiconductors_upper_and_lower_faces_from_the_field_in_its_middle_eV": [0.96, 1.09], "k_mesh": [4, 2, 1], "largest_force_eV_per_angstrom": 0.043, "relaxation_settled": true, "thickest_mixed_layer_angstrom": 0.2, "contact_atoms": 99, "contact_atoms_over_3.6_angstrom_from_the_semiconductors": 66, "structure_from_the_learned_potential": {"lattice_angstrom": [[8.029, 0.0, 0.0], [0.0, 12.044, 0.0], [3.103, 1.979, 37.98]], "species": ["Ge", "Ge", "Ge", "V", "V", "V", "V", "V", "V", "Ge", "Ge", "Ge", "Ge", "Ge", "Ge", "Ge", "Ge", "Ge", "V", "V", "V", "Al", "Al", "Al", "Al", "As", "As", "As", "As", "As", "As", "Ga", "Ga", "Ga", "Ga", "Ga", "Ga", "As", "As", "As", "As", "As", "As", "Al", "Al", "Al", "Al", "Al", "Al", "As", "As", "As", "As", "As", "As", "Ga", "Ga", "Ga", "Ga", "Ga", "Ga", "As", "As", "As", "As", "As", "As", "Al", "Al", "Al", "Al", "Al", "Al", "As", "As", "As", "As", "As", "As", "Ga", "Ga", "Ga", "Ga", "Ga", "Ga", "As", "As", "As", "As", "As", "As", "Al", "Al", "Al", "Al", "Al", "Al", "As", "As", "As", "As", "As", "As", "Ga", "Ga", "Ga", "Ga", "Ga", "Ga", "As", "As", "As", "As", "As", "As", "Ge", "Ge", "As", "V", "V", "V", "V", "V", "V", "Ge", "Ge", "Ge", "Ge", "Ge", "Ge", "Ge", "V", "V", "V", "Ge", "Ge", "Ge", "Ge", "Ge", "Ge", "Ge", "Ge", "Ge", "V", "V", "V", "V", "V", "V", "Ge", "Ge", "Ge", "Ge", "Ge", "Ge", "Ge", "Ge", "Ge", "V", "V", "V", "Ge", "Ge", "Ge", "Ge", "Ge", "Ge", "Ge", "Ge", "Ge", "V", "V", "V", "V", "V", "V", "Ge", "Ge", "Ge", "Ge", "Ge", "Ge", "Ge", "Ge", "Ge", "V", "V", "V", "Ge", "Ge", "Ge", "Ge", "Ge", "Ge"], "cartesian_positions_angstrom": [[7.608, 6.034, -13.465], [4.891, 1.999, -13.389], [2.271, 10.06, -13.326], [7.366, 1.664, -12.73], [7.818, 10.396, -12.711], [4.741, 9.719, -12.694], [5.175, 6.384, -12.677], [2.01, 5.732, -12.665], [2.442, 2.31, -12.609], [6.306, 3.962, -11.792], [0.903, 8.122, -11.758], [3.655, 11.992, -11.68], [3.613, 4.234, -11.225], [0.799, 3.784, -11.223], [1.015, 0.135, -11.225], [3.584, 7.913, -11.18], [6.412, 8.182, -11.172], [6.242, -0.001, -11.088], [7.703, 5.996, -10.926], [4.886, 2.092, -10.755], [2.236, 10.032, -10.621], [5.388, 5.872, -10.04], [2.087, 6.083, -9.986], [2.046, 2.002, -9.832], [6.158, 10.075, -9.592], [0.381, 10.026, -8.665], [3.912, 10.086, -8.625], [7.864, 1.993, -8.682], [7.902, 6.008, -8.543], [4.085, 1.987, -8.461], [3.816, 6.04, -8.255], [0.082, 0.017, -7.201], [0.047, 8.1, -7.156], [-0.035, 3.902, -7.158], [4.035, 11.997, -7.072], [3.996, 8.178, -7.049], [3.953, 3.952, -6.98], [6.087, -0.019, -5.711], [6.021, 4.013, -5.666], [6.053, 8.052, -5.704], [2.024, 0.008, -5.666], [1.925, 4.003, -5.646], [1.995, 8.033, -5.646], [6.022, 10.037, -4.256], [6.022, 2.007, -4.256], [6.022, 6.022, -4.256], [2.007, 10.037, -4.256], [2.007, 2.007, -4.256], [2.007, 6.022, -4.256], [0.0, 10.037, -2.844], [0.0, 2.007, -2.844], [0.0, 6.022, -2.844], [4.015, 10.037, -2.844], [4.015, 2.007, -2.844], [4.015, 6.022, -2.844], [0.0, 0.0, -1.422], [8.029, 4.015, -1.422], [8.029, 8.029, -1.422], [4.015, 12.044, -1.422], [4.015, 4.015, -1.422], [4.015, 8.029, -1.422], [6.022, 0.0, 0.0], [6.022, 4.015, 0.0], [6.022, 8.029, 0.0], [2.007, 0.0, 0.0], [2.007, 4.015, 0.0], [2.007, 8.029, 0.0], [6.022, 10.037, 1.411], [6.022, 2.007, 1.411], [6.022, 6.022, 1.411], [2.007, 10.037, 1.411], [2.007, 2.007, 1.411], [2.007, 6.022, 1.411], [0.0, 10.037, 2.822], [0.0, 2.007, 2.822], [0.0, 6.022, 2.822], [4.015, 10.037, 2.822], [4.015, 2.007, 2.822], [4.015, 6.022, 2.822], [0.0, 0.0, 4.245], [8.029, 4.015, 4.245], [8.029, 8.029, 4.245], [4.015, 12.044, 4.245], [4.015, 4.015, 4.245], [4.015, 8.029, 4.245], [6.019, 0.009, 5.665], [6.019, 4.032, 5.675], [6.016, 8.013, 5.682], [2.015, 0.009, 5.682], [2.011, 3.99, 5.675], [2.011, 8.013, 5.666], [5.976, 10.04, 7.06], [2.053, 10.025, 7.061], [1.996, 5.998, 7.067], [6.031, 2.023, 7.068], [6.027, 6.015, 7.124], [2.001, 2.006, 7.124], [8.028, 10.028, 8.358], [3.977, 6.047, 8.508], [4.048, 1.966, 8.509], [7.995, 2.027, 8.539], [0.031, 5.985, 8.541], [4.015, 10.029, 8.552], [0.057, 8.084, 9.807], [7.976, 11.971, 9.805], [4.015, 4.005, 9.854], [4.069, 8.015, 9.996], [3.959, 12.041, 9.998], [8.031, 4.005, 10.048], [6.191, 7.897, 11.31], [1.838, 0.106, 11.309], [6.061, 11.705, 11.34], [1.97, 8.343, 11.34], [5.846, 4.244, 11.536], [2.185, 3.754, 11.54], [6.604, 1.76, 12.583], [1.435, 6.238, 12.585], [4.019, 10.021, 12.844], [6.338, 9.684, 13.05], [1.697, 10.365, 13.049], [6.846, 6.191, 13.114], [1.187, 1.809, 13.116], [3.849, 5.254, 13.132], [4.185, 2.742, 13.135], [8.033, 4.0, 13.726], [0.351, 8.33, 14.095], [7.688, 11.717, 14.093], [4.934, 7.57, 14.207], [3.1, 0.425, 14.206], [5.637, 4.322, 14.588], [2.402, 3.677, 14.59], [6.771, 2.014, 15.148], [1.263, 5.986, 15.15], [4.018, 10.021, 15.2], [6.508, 9.597, 15.646], [1.53, 10.444, 15.646], [1.176, 1.549, 15.735], [6.861, 6.451, 15.734], [3.75, 5.738, 15.786], [4.287, 2.259, 15.784], [5.424, 11.966, 16.27], [8.031, 3.997, 16.444], [2.608, 8.073, 16.271], [2.482, 3.678, 17.209], [5.106, 7.712, 17.145], [7.84, 11.722, 17.146], [2.927, 0.287, 17.146], [5.552, 4.32, 17.211], [0.192, 8.323, 17.147], [4.019, 10.021, 17.814], [6.701, 1.97, 17.801], [1.338, 6.025, 17.802], [4.245, 2.308, 18.526], [6.887, 6.334, 18.495], [1.548, 10.331, 18.466], [1.151, 1.661, 18.501], [3.794, 5.687, 18.531], [6.49, 9.712, 18.468], [5.365, 12.024, 19.155], [8.031, 4.0, 19.173], [2.67, 8.016, 19.148], [2.466, 3.684, 19.888], [5.143, 7.71, 19.86], [7.827, 11.707, 19.86], [2.9, 0.288, 19.869], [5.574, 4.311, 19.891], [0.208, 8.332, 19.86], [6.698, 1.98, 20.542], [1.33, 6.003, 20.54], [4.02, 10.023, 20.535], [3.795, 5.686, 21.245], [6.474, 9.699, 21.231], [1.126, 1.663, 21.229], [4.241, 2.306, 21.242], [6.904, 6.331, 21.243], [1.559, 10.344, 21.225], [5.36, 12.021, 21.896], [8.033, 3.994, 21.89], [2.675, 8.014, 21.859], [5.555, 4.341, 22.639], [0.204, 8.372, 22.629], [2.885, 0.34, 22.636], [2.466, 3.627, 22.636], [5.154, 7.667, 22.627], [7.84, 11.68, 22.631], [6.692, 1.99, 23.255], [1.332, 6.008, 23.248], [4.032, 10.017, 23.245], [3.767, 5.663, 24.016], [6.447, 9.709, 24.055], [1.073, 1.666, 24.073], [4.274, 2.295, 24.029], [6.948, 6.349, 24.04], [1.614, 10.356, 24.034]]}, "structure_relaxed_in_r2scan": {"lattice_angstrom": [[8.029, 0.0, 0.0], [0.0, 12.044, 0.0], [3.121, 1.988, 38.039]], "species": ["Ge", "Ge", "Ge", "V", "V", "V", "V", "V", "V", "Ge", "Ge", "Ge", "Ge", "Ge", "Ge", "Ge", "Ge", "Ge", "V", "V", "V", "Al", "Al", "Al", "Al", "As", "As", "As", "As", "As", "As", "Ga", "Ga", "Ga", "Ga", "Ga", "Ga", "As", "As", "As", "As", "As", "As", "Al", "Al", "Al", "Al", "Al", "Al", "As", "As", "As", "As", "As", "As", "Ga", "Ga", "Ga", "Ga", "Ga", "Ga", "As", "As", "As", "As", "As", "As", "Al", "Al", "Al", "Al", "Al", "Al", "As", "As", "As", "As", "As", "As", "Ga", "Ga", "Ga", "Ga", "Ga", "Ga", "As", "As", "As", "As", "As", "As", "Al", "Al", "Al", "Al", "Al", "Al", "As", "As", "As", "As", "As", "As", "Ga", "Ga", "Ga", "Ga", "Ga", "Ga", "As", "As", "As", "As", "As", "As", "Ge", "Ge", "As", "V", "V", "V", "V", "V", "V", "Ge", "Ge", "Ge", "Ge", "Ge", "Ge", "Ge", "V", "V", "V", "Ge", "Ge", "Ge", "Ge", "Ge", "Ge", "Ge", "Ge", "Ge", "V", "V", "V", "V", "V", "V", "Ge", "Ge", "Ge", "Ge", "Ge", "Ge", "Ge", "Ge", "Ge", "V", "V", "V", "Ge", "Ge", "Ge", "Ge", "Ge", "Ge", "Ge", "Ge", "Ge", "V", "V", "V", "V", "V", "V", "Ge", "Ge", "Ge", "Ge", "Ge", "Ge", "Ge", "Ge", "Ge", "V", "V", "V", "Ge", "Ge", "Ge", "Ge", "Ge", "Ge"], "cartesian_positions_angstrom": [[7.555, 6.02, -13.498], [4.917, 2.014, -13.476], [2.244, 10.047, -13.383], [7.362, 1.666, -12.716], [7.785, 10.398, -12.718], [4.727, 9.688, -12.721], [5.144, 6.356, -12.661], [1.928, 5.753, -12.625], [2.521, 2.302, -12.564], [6.295, 3.956, -11.801], [0.888, 8.144, -11.83], [3.618, 11.95, -11.808], [3.662, 4.379, -11.296], [0.79, 3.718, -11.267], [1.002, 0.091, -11.217], [3.571, 7.919, -11.214], [6.398, 8.175, -11.22], [6.198, 0.082, -11.086], [7.743, 5.967, -10.979], [4.716, 2.137, -10.881], [2.223, 10.013, -10.658], [5.438, 5.901, -10.017], [2.113, 6.151, -9.955], [1.998, 1.949, -9.794], [6.161, 10.1, -9.645], [0.363, 10.025, -8.66], [3.92, 10.081, -8.641], [7.849, 1.991, -8.637], [7.947, 6.002, -8.54], [4.108, 1.982, -8.505], [3.845, 6.03, -8.239], [0.09, 0.018, -7.174], [0.032, 8.099, -7.158], [0.002, 3.899, -7.14], [4.037, 12.001, -7.092], [3.994, 8.186, -7.046], [3.974, 3.927, -6.993], [6.08, -0.018, -5.708], [6.035, 4.012, -5.67], [6.047, 8.051, -5.699], [2.037, 0.002, -5.664], [1.956, 4.004, -5.639], [1.985, 8.034, -5.653], [6.022, 10.037, -4.256], [6.022, 2.007, -4.256], [6.022, 6.022, -4.256], [2.007, 10.037, -4.256], [2.007, 2.007, -4.256], [2.007, 6.022, -4.256], [0.0, 10.037, -2.844], [0.0, 2.007, -2.844], [0.0, 6.022, -2.844], [4.015, 10.037, -2.844], [4.015, 2.007, -2.844], [4.015, 6.022, -2.844], [0.0, 0.0, -1.422], [8.029, 4.015, -1.422], [8.029, 8.029, -1.422], [4.015, 12.044, -1.422], [4.015, 4.015, -1.422], [4.015, 8.029, -1.422], [6.022, 0.0, 0.0], [6.022, 4.015, 0.0], [6.022, 8.029, 0.0], [2.007, 0.0, 0.0], [2.007, 4.015, 0.0], [2.007, 8.029, 0.0], [6.022, 10.037, 1.411], [6.022, 2.007, 1.411], [6.022, 6.022, 1.411], [2.007, 10.037, 1.411], [2.007, 2.007, 1.411], [2.007, 6.022, 1.411], [0.0, 10.037, 2.822], [0.0, 2.007, 2.822], [0.0, 6.022, 2.822], [4.015, 10.037, 2.822], [4.015, 2.007, 2.822], [4.015, 6.022, 2.822], [0.0, 0.0, 4.245], [8.029, 4.015, 4.245], [8.029, 8.029, 4.245], [4.015, 12.044, 4.245], [4.015, 4.015, 4.245], [4.015, 8.029, 4.245], [6.021, 0.007, 5.656], [6.02, 4.031, 5.666], [6.017, 8.014, 5.671], [2.012, 0.01, 5.672], [2.009, 3.992, 5.666], [2.008, 8.017, 5.656], [5.979, 10.037, 7.055], [2.051, 10.028, 7.056], [2.011, 6.001, 7.06], [6.018, 2.021, 7.06], [6.039, 6.016, 7.118], [1.991, 2.006, 7.118], [8.03, 10.031, 8.362], [3.994, 6.054, 8.493], [4.036, 1.964, 8.494], [7.981, 2.037, 8.532], [0.048, 5.981, 8.532], [4.015, 10.03, 8.537], [0.096, 8.081, 9.81], [7.935, 11.98, 9.81], [4.015, 4.008, 9.823], [4.105, 8.018, 9.992], [3.926, 12.04, 9.992], [8.03, 4.009, 10.064], [6.217, 7.903, 11.288], [1.815, 0.104, 11.288], [6.008, 11.719, 11.355], [2.023, 8.334, 11.355], [5.828, 4.258, 11.52], [2.202, 3.748, 11.52], [6.609, 1.784, 12.591], [1.425, 6.22, 12.589], [4.016, 10.026, 12.838], [6.32, 9.651, 13.076], [1.712, 10.4, 13.076], [6.814, 6.215, 13.121], [1.221, 1.787, 13.123], [3.873, 5.279, 13.145], [4.16, 2.722, 13.144], [8.031, 4.0, 13.758], [0.344, 8.333, 14.103], [7.691, 11.715, 14.104], [4.947, 7.588, 14.255], [3.084, 0.413, 14.258], [5.643, 4.298, 14.583], [2.39, 3.703, 14.582], [6.758, 2.02, 15.181], [1.276, 5.981, 15.179], [4.017, 10.022, 15.209], [6.53, 9.628, 15.662], [1.502, 10.415, 15.663], [1.156, 1.536, 15.739], [6.878, 6.467, 15.734], [3.776, 5.726, 15.797], [4.258, 2.272, 15.796], [5.421, 11.991, 16.295], [8.031, 3.998, 16.465], [2.616, 8.053, 16.287], [2.487, 3.702, 17.228], [5.113, 7.722, 17.152], [7.824, 11.736, 17.161], [2.922, 0.272, 17.148], [5.548, 4.301, 17.231], [0.21, 8.308, 17.158], [4.016, 10.021, 17.815], [6.695, 1.976, 17.834], [1.341, 6.024, 17.828], [4.242, 2.308, 18.546], [6.891, 6.328, 18.519], [1.556, 10.341, 18.48], [1.142, 1.666, 18.522], [3.791, 5.69, 18.551], [6.478, 9.704, 18.477], [5.355, 12.023, 19.165], [8.033, 4.002, 19.176], [2.677, 8.018, 19.148], [2.466, 3.677, 19.905], [5.146, 7.716, 19.879], [7.824, 11.704, 19.872], [2.888, 0.291, 19.886], [5.569, 4.311, 19.908], [0.207, 8.338, 19.868], [6.701, 1.979, 20.571], [1.336, 6.014, 20.558], [4.014, 10.028, 20.548], [3.799, 5.695, 21.291], [6.473, 9.71, 21.25], [1.131, 1.669, 21.261], [4.238, 2.298, 21.27], [6.906, 6.326, 21.271], [1.552, 10.338, 21.252], [5.353, 12.023, 21.91], [8.038, 3.995, 21.897], [2.676, 8.022, 21.876], [5.568, 4.34, 22.661], [0.192, 8.366, 22.638], [2.881, 0.349, 22.667], [2.482, 3.648, 22.667], [5.148, 7.678, 22.646], [7.837, 11.682, 22.648], [6.694, 1.994, 23.284], [1.329, 6.018, 23.251], [4.036, 10.014, 23.275], [3.776, 5.686, 24.046], [6.46, 9.721, 24.076], [1.079, 1.679, 24.1], [4.267, 2.292, 24.07], [6.934, 6.345, 24.057], [1.606, 10.344, 24.033]]}}], "notes_on_the_results": {"notes": ["in cell 2 the two interfaces together are rich in the semiconductor's anions, as the search could choose among a face's endings and add atoms; a real contact with fewer to draw on could have another barrier", "the search could add or remove atoms at the chemical potentials given, as if from a reservoir, and the interface energy includes what that gained; had the two crystals been their only source, with pure elements left over or the alloy's proportions shifted, the same cells would give 1.30 J/m², or less if those elements reacted in turn", "along (001) this ordered alloy is a stack of pure planes, and the search tried only three of each face's four endings, so which parent compound's layer meets the contact, and a surplus of up to a plane, may come from that limit or from only a slight preference"]}, "run_times": ["structure search with the learned potential PET-MAD, 3 runs (194 to 228 atoms): 707 to 1,151 s each on 16 vCPUs (AMD EPYC, Intel Xeon).", "r²SCAN relaxation in our DFT code, 3 runs (194 to 228 atoms): 264 to 439 s each on 60 vCPUs (AMD EPYC, Intel Xeon).", "r²SCAN single point in our DFT code (228 atoms): 876 s on 60 vCPUs (Intel Xeon).", "r²SCAN single point in our DFT code, 2 runs (194 to 195 atoms): 143 to 212 s each on 60 vCPUs (AMD EPYC, Intel Xeon)."]}